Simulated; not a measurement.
{"formula": "Rb2PtC2", "space_group": "P-3m1", "property": "Seebeck coefficient against doping and temperature", "of": {"carriers": "holes"}, "method": {"name": "Boltzmann equation at a constant relaxation time, on HSE06's bands with spin–orbit coupling, as our own script fitted them to its levels and r²SCAN's", "program": "The DFT code and BoltzTraP2 26.3.1", "known_error": "In our tests on 16 doped crystals with gaps under 1 eV in r²SCAN, it missed 66 measured coefficients by 20 μV/K in the median, and nine in ten by under 70."}, "notes": ["BoltzTraP2 interpolated the bands from 377 k-points that symmetry leaves distinct, and misses further points near the edges by about 1 meV.", "Each mass is that of one parabolic band with as many holes and the same conductivity or Seebeck coefficient.", "While one sign of carrier conducts, the coefficient depends on how the relaxation time changes with energy, and not on its length. The second set of values has scattering in proportion to the density of states, which in doped crystals missed measurements by more, nearly always falling short, and sometimes had the wrong sign.", "The highest power factor is sought among the dopings of 10¹⁷ to 10²¹ per cm³ that give the coefficient the carriers' own sign, and leave the Fermi level within 0.5 eV of the gap.", "Doping only moves the Fermi level in the static crystal's bands, which is crude at 10²¹ per cm³. Phonon drag and polarons are left out, and whether the crystal can be so doped or so heated isn't calculated.", "The remaining notes are on the crystal's structure and ground state.", "In an intermetallic compound, boride, carbide or silicide of a transition metal, the gap in r²SCAN can be too wide as well as too narrow.", "With spin–orbit coupling a gap in r²SCAN is usually too narrow, so it needn't be nearer the real one than the gap without."], "caution": "Some of these results are doubtful; see the notes after them.", "values": {"net_doping_per_cm3": [1e+18, 1e+19, 1e+20, 1e+21], "seebeck_coefficient_microvolt_per_K": {"300 K": [691, 492, 292, 81], "600 K": [724, 525, 326, 116], "900 K": [741, 545, 346, 139]}, "seebeck_coefficient_with_scattering_by_density_of_states_microvolt_per_K": {"300 K": [728, 530, 330, 117], "600 K": [761, 562, 363, 148], "900 K": [763, 571, 372, 156]}, "seebeck_coefficient_by_axis_microvolt_per_K": {"a": {"300 K": [627, 428, 226, -9], "600 K": [650, 451, 250, 23], "900 K": [358, 464, 266, 48]}, "c": {"300 K": [691, 492, 293, 82], "600 K": [724, 525, 326, 116], "900 K": [742, 545, 346, 139]}}, "conductivity_over_relaxation_time_1e18_per_ohm_m_s": {"300 K": [0.059, 0.59, 5.8, 56], "600 K": [0.057, 0.56, 5.6, 55], "900 K": [0.055, 0.55, 5.5, 53]}, "conductivity_over_relaxation_time_by_axis_1e18_per_ohm_m_s": {"a": {"300 K": [0.00029, 0.0028, 0.027, 0.11], "600 K": [0.00016, 0.0016, 0.015, 0.079], "900 K": [0.00013, 0.0011, 0.01, 0.06]}, "c": {"300 K": [0.18, 1.8, 17, 170], "600 K": [0.17, 1.7, 17, 160], "900 K": [0.16, 1.6, 16, 160]}}, "undoped_seebeck_coefficient_microvolt_per_K": {"900 K": -38}, "undoped_seebeck_coefficient_with_scattering_by_density_of_states_microvolt_per_K": {"900 K": -482}, "undoped_seebeck_coefficient_by_axis_microvolt_per_K": {"a": {"900 K": -918}, "c": {"900 K": 99}}, "undoped_conductivity_over_relaxation_time_1e18_per_ohm_m_s": {"900 K": 0.0035}, "undoped_conductivity_over_relaxation_time_by_axis_1e18_per_ohm_m_s": {"a": {"900 K": 0.00071}, "c": {"900 K": 0.0092}}, "undoped_carriers_of_each_sign_per_cm3": {"900 K": 2.9e+16}, "fermi_level_below_the_valence_band_top_eV": {"300 K": [-0.16, -0.1, -0.04, 0.05], "600 K": [-0.35, -0.23, -0.11, 0.05], "900 K": [-0.55, -0.37, -0.19, 0.04]}, "conductivity_mass_in_electron_masses": {"300 K": [0.48, 0.48, 0.48, 0.5], "600 K": [0.5, 0.5, 0.5, 0.51], "900 K": [0.51, 0.51, 0.52, 0.53]}, "seebeck_mass_in_electron_masses": {"300 K": [4.6, 4.6, 4.4, 2.8], "600 K": [3.0, 3.0, 2.9, 2.2], "900 K": [2.3, 2.3, 2.3, 1.8]}, "highest_power_factor_over_relaxation_time_1e10_W_per_m_K2_s": {"300 K": 66, "600 K": 92, "900 K": 110}, "doping_at_that_power_factor_per_cm3": {"300 K": 3e+20, "600 K": 5e+20, "900 K": 6e+20}, "seebeck_coefficient_at_that_power_factor_microvolt_per_K": {"300 K": 186, "600 K": 185, "900 K": 185}, "gap_of_these_bands_eV": 1.49}, "structure": {"cell": {"a": 5.397, "c": 5.207}, "sites": [["Rb", "2d", "1/3", "2/3", 0.281], ["Pt", "1a", 0, 0, 0], ["C", "2c", 0, 0, 0.3784]], "relaxed_in": "r²SCAN", "starting_structure": "a measured one from the Crystallography Open Database"}, "ground_state": {"method": "r²SCAN", "program": "dft", "energy_above_hull_meV_per_atom": 0, "magnetic_order": "none"}, "notes_on_the_results": {"notes": ["The bands are r²SCAN's, corrected by a fit to HSE06's own levels at 61 k-points. Near the edges the fit misses a point that is left out of it by about 1 meV, on average.", "The bands have a gap of 1.49 eV, against a gap of 0.95 eV in r²SCAN with spin–orbit coupling.", "Within 0.3 eV of their top, the valence bands have maxima at L (one valley). Valleys with a barrier of under 15 meV between them count as one.", "The undoped values hang on the gap, and the coefficient above all on the assumption that electrons and holes have the same relaxation time. At 900 K they hold only for a perfect crystal, since a real one's defects can outnumber so few carriers. At 900 K the coefficient can be tens of μV/K off, since the sums count no state over 18 kT from the Fermi level. At 300 and 600 K the gap is too wide for the sums to give them.", "The values without an axis are for grains of all orientations side by side. It can conduct under 5% as well in the plane of a and b as it does at best, so the coefficient there is of little use, and a few carriers of the other sign can set it."]}, "run_times": {"this_property": ["r²SCAN+SOC single point with band energies, 4 runs (5 atoms, 5×5×5 k-mesh): from 7 s (bands at 42 k-points) to 12 s (bands at 247 k-points) on 16 vCPUs (AMD EPYC), summing to 39 s.", "r²SCAN+SOC single point with band energies, 2 runs (5 atoms, 5×5×5 k-mesh): 9 s (bands at 7 k-points) and 11 s (bands at 13 k-points) on 4 vCPUs (AMD EPYC).", "Gaussian-process model of a hybrid's correction to the bands, 3 runs: 1 to 2 s each on 4 vCPUs, summing to 4 s.", "HSE06+SOC single point with band energies, 2 runs (5 atoms, 4×4×4 k-mesh, light settings): 65 s (bands at 28 k-points) and 67 s (bands at 20 k-points) on 16 vCPUs (AMD EPYC).", "BoltzTraP2, band interpolation and Boltzmann transport (5 atoms, 4 bands, 377 irreducible k-points): 4 s on 4 vCPUs (Intel Xeon).", "BoltzTraP2, band interpolation and search for valleys (5 atoms, 4 bands, 377 irreducible k-points): 3 s on 4 vCPUs (Intel Xeon).", "Together these used 48 vCPU-minutes."]}}